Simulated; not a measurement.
{"formula": "Tl2S", "space_group": "R3", "property": "formation and cohesive energy", "units": {"formation energy": "eV per atom", "cohesive energy": "eV per atom"}, "notes": ["The measured volume is a single paper's, mostly at room temperature, and other papers' can differ from it by 1 or 2%.", "These energies are for 0 K, without zero-point motion, and without spin–orbit coupling unless their method names it.", "The starting structure is a measured one from the Crystallography Open Database, with 27 atoms in the primitive cell.", "A method without structure_from relaxed the crystal itself. Its time sums all of its runs on this crystal, with any search of magnetic orders. A method with structure_from starts from that ground state, whose runs its time leaves out, and so does one with relaxed_again_from, which then relaxes the crystal by its own method. Runs on elements and free atoms, which many crystals share, are mostly left out too. Machines differ, so like runs' times can differ severalfold. K-points are counted before symmetry."], "caution": "Some of these results are doubtful; see the notes after them.", "calculated": {"the local density approximation": [{"method": "LDA", "program": "our DFT code", "notes": ["Its PAW files were made for PBE, and in tests two programs' LDA formation energies typically differed by 0.01 eV per atom, and by 0.02 in oxides."], "values": {"formation energy": -0.304}, "volume_above_measured_percent": -7.5, "vCPU_hours": 0.78, "longest_run": "Our DFT code, LDA relaxation (27 atoms, 32 k-points, 8 steps): 55 s on 16 vCPUs (AMD EPYC)"}], "GGAs": [{"method": "BLYP", "program": "our DFT code", "caution": "Some of these results are doubtful; see the notes after them.", "values": {"formation energy": -0.464}, "volume_above_measured_percent": 148.8, "vCPU_hours": 2.1, "longest_run": "Our DFT code, BLYP relaxation (27 atoms, 3×3×3 k-mesh, 27 steps): 4.1 min on 16 vCPUs (AMD EPYC)"}, {"method": "PBE", "program": "VASP 6.6.1", "values": {"formation energy": -0.346}, "volume_above_measured_percent": 14.8, "notes_on_the_results": {"notes": ["Its relaxed structure has space group R-3, to within 0.1 Å."]}}, {"method": "PBE", "program": "our DFT code", "values": {"formation energy": -0.352}, "volume_above_measured_percent": 14.5, "vCPU_hours": 0.87, "longest_run": "Our DFT code, PBE relaxation (27 atoms, 50 k-points, 5 steps): 39 s on 16 vCPUs (AMD EPYC)", "notes_on_the_results": {"notes": ["Its relaxed structure has space group P-3."]}}, {"method": "PBEsol", "program": "our DFT code", "values": {"formation energy": -0.309}, "volume_above_measured_percent": -1.5, "vCPU_hours": 1.3, "longest_run": "Our DFT code, PBEsol relaxation (27 atoms, 3×3×3 k-mesh, 9 steps): 70 s on 16 vCPUs (AMD EPYC)"}, {"method": "PBEsol", "program": "VASP 6.6.1", "values": {"formation energy": -0.306}, "volume_above_measured_percent": -1.5}, {"method": "revPBE", "program": "our DFT code", "caution": "Some of these results are doubtful; see the notes after them.", "values": {"formation energy": -0.376}, "volume_above_measured_percent": 84.4, "vCPU_hours": 0.95, "longest_run": "Our DFT code, revPBE relaxation (27 atoms, 3×3×3 k-mesh, 11 steps): 84 s on 16 vCPUs (AMD EPYC)"}, {"method": "RPBE", "program": "our DFT code", "caution": "Some of these results are doubtful; see the notes after them.", "values": {"formation energy": -0.396}, "volume_above_measured_percent": 67.0, "vCPU_hours": 0.91, "longest_run": "Our DFT code, RPBE relaxation (27 atoms, 3×3×3 k-mesh, 18 steps): 66 s on 16 vCPUs (AMD EPYC)"}], "GGAs with dispersion forces": [{"method": "BEEF-vdW", "program": "VASP 6.6.1", "values": {"formation energy": -0.398}, "volume_above_measured_percent": 26.2}, {"method": "optB86b-vdW", "program": "VASP 6.6.1", "values": {"formation energy": -0.357}, "volume_above_measured_percent": 2.7}, {"method": "optB88-vdW", "program": "VASP 6.6.1", "values": {"formation energy": -0.394}, "volume_above_measured_percent": 6.7}, {"method": "PBE+D3", "program": "our DFT code", "values": {"formation energy": -0.348}, "volume_above_measured_percent": 2.2, "vCPU_hours": 0.95, "longest_run": "Our DFT code, PBE+D3 relaxation (27 atoms, 3×3×3 k-mesh, 8 steps): 57 s on 16 vCPUs (Intel Xeon)"}, {"method": "rev-vdW-DF2", "program": "VASP 6.6.1", "values": {"formation energy": -0.362}, "volume_above_measured_percent": 4.3}, {"method": "revPBE+D3", "program": "our DFT code", "values": {"formation energy": -0.362}, "volume_above_measured_percent": 1.5, "vCPU_hours": 1.2, "longest_run": "Our DFT code, revPBE+D3 single point with band energies (27 atoms, 3×3×3 k-mesh, bands at 60 k-points): 64 s on 16 vCPUs (AMD EPYC)"}, {"method": "rVV10", "program": "VASP 6.6.1", "values": {"formation energy": -0.372}, "volume_above_measured_percent": 6.8}, {"method": "vdW-DF-cx", "program": "VASP 6.6.1", "values": {"formation energy": -0.335}, "volume_above_measured_percent": -0.8}, {"method": "vdW-DF2", "program": "VASP 6.6.1", "caution": "Some of these results are doubtful; see the notes after them.", "values": {"formation energy": -0.482}, "volume_above_measured_percent": 25.6, "notes_on_the_results": {"notes": ["Its relaxation moved far from the starting structure, so its bonding may differ from the real crystal's."]}}, {"method": "vdW-DF3-opt2", "program": "VASP 6.6.1", "values": {"formation energy": -0.358}, "volume_above_measured_percent": 2.9}], "meta-GGAs": [{"method": "LAK", "program": "VASP 6.6.1", "caution": "Some of these results are doubtful; see the notes after them.", "values": {"formation energy": -0.538}, "volume_above_measured_percent": 22.2, "notes_on_the_results": {"notes": ["Its relaxation moved far from the starting structure, so its bonding may differ from the real crystal's."]}}, {"method": "MS2", "program": "VASP 6.6.1", "values": {"formation energy": -0.297}, "volume_above_measured_percent": 0.2}, {"method": "OFR2", "program": "VASP 6.6.1", "notes": ["In our tests this functional took one or more elements, which it isn't run on, to energies that seem too low by over 0.1 eV per atom. A compound could do the same."], "values": {"formation energy": -0.382}, "volume_above_measured_percent": 0.7}, {"method": "revTPSS", "program": "VASP 6.6.1", "notes": ["In our tests this functional took one or more elements, which it isn't run on, to energies that seem too low by over 0.1 eV per atom. A compound could do the same."], "values": {"formation energy": -0.298}, "volume_above_measured_percent": 0.9}, {"method": "r²SCAN", "program": "our DFT code", "values": {"formation energy": -0.436, "cohesive energy": 2.81}, "volume_above_measured_percent": 6.5, "vCPU_hours": 1.1, "longest_run": "Our DFT code, r²SCAN single point with band energies (27 atoms, 3×3×3 k-mesh, bands at 40 k-points): 43 s on 16 vCPUs (Intel Xeon)"}, {"method": "r²SCAN", "program": "VASP 6.6.1", "values": {"formation energy": -0.438, "cohesive energy": 2.8}, "volume_above_measured_percent": 6.6}, {"method": "r²SCAN", "program": "ABINIT 10.8.3", "values": {"formation energy": -0.446}, "volume_above_measured_percent": 7.0}, {"method": "r²SCAN+D3", "program": "our DFT code", "values": {"formation energy": -0.431}, "volume_above_measured_percent": 2.0, "vCPU_hours": 0.78, "longest_run": "Our DFT code, r²SCAN+D3 relaxation (27 atoms, 3×3×3 k-mesh, 5 steps): 29 s on 16 vCPUs (Intel Xeon)"}, {"method": "r²SCAN+D4", "program": "our DFT code", "values": {"formation energy": -0.435}, "volume_above_measured_percent": 3.1, "vCPU_hours": 0.93, "longest_run": "Our DFT code, r²SCAN+D4 single point with band energies (27 atoms, 3×3×3 k-mesh, bands at 38 k-points): 45 s on 16 vCPUs (Intel Xeon)"}, {"method": "r²SCAN+rVV10", "program": "our DFT code", "values": {"formation energy": -0.419, "cohesive energy": 3.01}, "volume_above_measured_percent": 0.5, "vCPU_hours": 0.89, "longest_run": "Our DFT code, r²SCAN+rVV10 single point with band energies (27 atoms, 3×3×3 k-mesh, bands at 57 k-points): 38 s on 16 vCPUs (AMD EPYC)"}, {"method": "r²SCAN-L", "program": "VASP 6.6.1", "notes": ["In our tests this functional took one or more elements, which it isn't run on, to energies that seem too low by over 0.1 eV per atom. A compound could do the same."], "values": {"formation energy": -0.457}, "volume_above_measured_percent": 10.0}, {"method": "SCAN", "program": "VASP 6.6.1", "values": {"formation energy": -0.393}, "volume_above_measured_percent": 4.8}, {"method": "r²SCAN+rVV10, corrected for spin–orbit coupling", "program": "our DFT code", "structure_from": "r²SCAN+rVV10", "spin_orbit_shift_from": {"formation energy": "r²SCAN+rVV10+SOC in our DFT code"}, "values": {"formation energy": -0.349}, "vCPU_hours": 0.17, "longest_run": "Our DFT code, r²SCAN+rVV10+SOC single point with band energies (27 atoms, 3×3×3 k-mesh, bands at 10 k-points): 38 s on 16 vCPUs (AMD EPYC)"}, {"method": "r²SCAN, corrected for spin–orbit coupling", "program": "our DFT code", "structure_from": "r²SCAN", "spin_orbit_shift_from": {"formation energy": "r²SCAN+SOC in our DFT code"}, "values": {"formation energy": -0.365}, "vCPU_hours": 0.17, "longest_run": "Our DFT code, r²SCAN+SOC single point with band energies (27 atoms, 3×3×3 k-mesh, bands at 8 k-points): 39 s on 16 vCPUs (AMD EPYC)"}], "hybrid functionals": [{"method": "B3LYP", "program": "our DFT code", "caution": "Some of these results are doubtful; see the notes after them.", "values": {"formation energy": -0.496}, "volume_above_measured_percent": 40.7, "vCPU_hours": 2.2, "longest_run": "Our DFT code, B3LYP relaxation (27 atoms, 9 k-points, 14 steps): 3.6 min on 16 vCPUs (AMD EPYC)"}, {"method": "HSE06", "program": "our DFT code", "values": {"formation energy": -0.369}, "volume_above_measured_percent": 12.1, "vCPU_hours": 1.7, "longest_run": "Our DFT code, HSE06 relaxation (27 atoms, 9 k-points, 15 steps): 3.2 min on 16 vCPUs (AMD EPYC)", "notes_on_the_results": {"notes": ["Its relaxed structure has space group P31m, to within 0.1 Å."]}}, {"method": "HSE06", "program": "VASP 6.6.1", "caution": "Some of these results are doubtful; see the notes after them.", "values": {"formation energy": -0.37}, "volume_above_measured_percent": 19.0, "notes_on_the_results": {"notes": ["Its relaxation moved far from the starting structure, so its bonding may differ from the real crystal's."]}}, {"method": "HSE06+D3", "program": "our DFT code", "values": {"formation energy": -0.349}, "volume_above_measured_percent": -3.7, "vCPU_hours": 2.6, "longest_run": "Our DFT code, HSE06+D3 relaxation (27 atoms, 9 k-points, 6 steps): 3.3 min on 16 vCPUs (AMD EPYC)"}, {"method": "HSEsol", "program": "our DFT code", "values": {"formation energy": -0.337}, "volume_above_measured_percent": -0.2, "vCPU_hours": 11, "longest_run": "Our DFT code, HSEsol relaxation (27 atoms, 9 k-points, 7 steps): 18 min on 16 vCPUs (AMD EPYC)"}, {"method": "PBE0", "program": "our DFT code", "values": {"formation energy": -0.389}, "volume_above_measured_percent": 11.7, "vCPU_hours": 2.1, "longest_run": "Our DFT code, PBE0 relaxation (27 atoms, 9 k-points, 17 steps): 3.8 min on 16 vCPUs (AMD EPYC)", "notes_on_the_results": {"notes": ["Its relaxed structure has space group P3."]}}, {"method": "r²SCAN0", "program": "our DFT code", "values": {"formation energy": -0.46}, "volume_above_measured_percent": 8.0, "vCPU_hours": 4.6, "longest_run": "Our DFT code, r²SCAN0 single point with band energies (27 atoms, 3×3×3 k-mesh, bands at 2 k-points): 5.4 min on 32 vCPUs (Intel Xeon)"}, {"method": "r²SCANh", "program": "our DFT code", "values": {"formation energy": -0.446}, "volume_above_measured_percent": 7.1, "vCPU_hours": 2.2, "longest_run": "Our DFT code, r²SCANh relaxation (27 atoms, 9 k-points, 7 steps): 1.7 min on 16 vCPUs (AMD EPYC)"}, {"method": "HSE06, corrected for spin–orbit coupling", "program": "our DFT code", "structure_from": "HSE06", "spin_orbit_shift_from": {"formation energy": "r²SCAN+SOC in our DFT code"}, "values": {"formation energy": -0.296}, "vCPU_hours": 0.51, "longest_run": "Our DFT code, HSE06+SOC single point with band energies (9 atoms, 18 k-points, bands at 1 k-point): 1.7 min on 16 vCPUs (AMD EPYC)", "notes_on_the_results": {"notes": ["Its relaxed structure has space group P31m, to within 0.1 Å."]}}]}, "without_a_value": [{"methods": ["AM05 in VASP"], "why": "It ran, and gave no value of this that we count. Its report says: Elemental S couldn't be calculated in AM05, so there is no formation energy."}], "notes_on_the_results": {"notes_on_several_methods": [{"methods": ["BLYP", "revPBE", "RPBE", "BEEF-vdW", "B3LYP"], "note": "Its relaxed structure has space group P-3m1."}, {"methods": ["BLYP", "revPBE", "RPBE", "B3LYP"], "note": "Its layers, chains or molecules are all but unbound in this functional, so its volume probably depends on where the relaxation stopped."}]}}